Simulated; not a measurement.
{"formula": "K3TlCl6", "space_group": "P2_1/c", "property": "spin–orbit splittings at the band edges", "method": {"name": "r²SCAN with spin–orbit coupling", "program": "dft", "known_error": "In our tests on 11 semiconductors with no atom heavier than tellurium, r²SCAN's split-off energies were typically 5% under the measured ones (in Carrier and Wei, arXiv:cond-mat/0403409), while its gaps are usually too narrow, and its spin splittings have had only one test against measurement (Sakano et al., arXiv:1205.3005)."}, "notes": ["The bands, and so the gap, were made self-consistent with spin–orbit coupling, with no atom moved.", "The crystal has an inversion, which with time reversal keeps every level twofold, so no band's spins are split.", "Coordinates of k are in the reciprocal axes of the conventional cell.", "The remaining notes are on the crystal's structure and ground state.", "The gap of a halide in r²SCAN+rVV10 is typically 25 to 35% too narrow, by our tests."], "values": {"r²SCAN_gap_without_the_coupling_eV": 3.1, "r²SCAN_gap_with_the_coupling_eV": 3.11, "valence_top_at": "zone-boundary point k = (0.5, 0, 0)", "conduction_bottom_at": "Γ", "valence_spin_splitting_meV": 0, "valence_spin_splitting_coefficient_α_eV_Å": 0, "conduction_spin_splitting_meV": 0, "conduction_spin_splitting_coefficient_α_eV_Å": 0}, "structure": {"cell": {"a": 7.176, "b": 7.871, "c": 12.504, "beta": 123.5}, "sites": [["K", "2a", 0, 0, 0], ["K", "4e", 0.2126, 0.0877, 0.7478], ["Tl", "2d", 0.5, 0, 0.5], ["Cl", "4e", 0.1471, 0.1696, 0.4448], ["Cl", "4e", 0.2699, 0.716, 0.4286], ["Cl", "4e", 0.4017, 0.0509, 0.2698]], "relaxed_in": "r²SCAN+rVV10", "starting_structure": "a calculated one from the Open Quantum Materials Database"}, "ground_state": {"method": "r²SCAN+rVV10", "program": "dft", "energy_above_hull_meV_per_atom": 16, "magnetic_order": "none"}, "notes_on_the_results": {"notes": ["Without the coupling, neither edge is a threefold level that lies clear of the other bands, so no split-off energy is given.", "The remaining notes are on the crystal's structure and ground state.", "The crystal lies 16 meV per atom above another structure of this formula, one built by analogy with a form of K₃YCl₆, in space group P2_1/c too but with its atoms arranged differently."]}, "run_times": {"this_property": ["r²SCAN single point (20 atoms, 24 k-points): 20 s on 4 vCPUs (Intel Xeon).", "r²SCAN single point (20 atoms, 72 k-points): 8 s on 16 vCPUs (AMD EPYC).", "r²SCAN single point with band energies, 2 runs (20 atoms, 24 k-points): 19 s (bands at 54 k-points) and 31 s (bands at 45 k-points) on 16 vCPUs (Intel Xeon).", "r²SCAN+SOC single point with band energies (20 atoms, 24 k-points, with a search for the band edges over many further k-points): 19 s on 16 vCPUs (AMD EPYC).", "Together these used 22 vCPU-minutes."]}}